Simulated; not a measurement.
{"formula": "K3InPu2O9", "space_group": "P-3m1", "property": "band gap", "method": {"name": "HSE06, without phonons or spin–orbit coupling", "program": "dft", "known_error": "We have no test on such magnets, and in our tests on four magnetic dioxides of actinides HSE06 missed the measured gap by 0.3 eV on average."}, "notes": ["The least direct gap is taken within one spin.", "Spin–orbit coupling, which is left out, splits a partly filled f shell, and may change this gap markedly.", "The remaining notes are on the crystal's structure and ground state.", "A partly filled 5f shell has several states in r²SCAN, and a calculation can end in one that is up to 0.1 eV per atom above the lowest, with another gap and another ranking of the magnetic orders.", "r²SCAN puts the filled 5f levels of plutonium too high and the empty ones too low, so the real gap may be much wider than r²SCAN's, as it was by 1.5 to 2 eV in our tests of three dioxides.", "r²SCAN can choose the wrong magnetic order, or give one to a crystal that really has none."], "caution": "The crystal's structure or ground state is in some doubt; see the notes after the results.", "values": {"band_gap_eV": 2.37, "gap_type": "between opposite spins", "valence_top_at": "M", "conduction_bottom_at": "L", "least_direct_gap_eV": 2.69, "least_direct_gap_at": "Γ", "band_gap_with_spin_orbit_eV": null}, "structure": {"cell": {"a": 5.936, "c": 7.294}, "sites": [["K", "1a", 0, 0, 0], ["K", "2d", "1/3", "2/3", 0.3397], ["In", "1b", 0, 0, 0.5], ["Pu", "2d", "1/3", "2/3", 0.8266], ["O", "3e", 0.5, 0, 0], ["O", "6i", 0.1714, 0.8286, 0.6726]], "relaxed_in": "r²SCAN", "starting_structure": "a calculated one from the Alexandria database"}, "ground_state": {"method": "r²SCAN", "program": "dft", "energy_above_hull_meV_per_atom": 61, "band_gap_eV": 0.9, "band_gap_with_spin_orbit_eV": 0.63, "magnetic_order": "ferrimagnetic"}, "notes_on_the_results": {"notes": ["The valence top is in the majority spin, and the conduction bottom in the other.", "HSE06 with spin–orbit coupling isn't set up here for magnets. The change that the coupling makes in r²SCAN would leave a gap of 2.10 eV, but what it does to this partly filled shell there needn't hold in HSE06.", "The remaining notes are on the crystal's structure and ground state.", "The ground state's moments on plutonium are the spins alone, without the orbital moments that spin–orbit coupling brings. The real moments on plutonium, and their order, may be quite different, or they may vanish.", "In its magnetic order, a distortion shifts atoms by up to 0.10 Å, which is averaged out in the structure that is given."]}, "run_times": {"this_property": ["HSE06 single point with band energies, 2 runs (15 atoms, 36 k-points, bands at 4 k-points, spin-polarised): 2.8 to 7.4 min each on 16 vCPUs (Intel Xeon).", "PBEsol+U single point, 2 runs (15 atoms, 18 k-points, spin-polarised): 19 to 28 s each on 4 vCPUs (Intel Xeon).", "PBEsol+U search for the lowest filling of the orbitals (15 atoms, 18 k-points, spin-polarised, light settings): 78 s on 4 vCPUs (Intel Xeon).", "Together these used 2.8 vCPU-hours."]}}